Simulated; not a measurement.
{"formula": "Rb2Pb2USe6", "space_group": "C2/m", "property": "electric field gradients and quadrupole couplings", "method": {"name": "r²SCAN+rVV10", "program": "dft", "known_error": "In our tests on 74 crystals, 83 quadrupole couplings of various elements lay typically 10% from the measured ones, and within 25% four times in five, though small ones can be far off."}, "notes": ["The gradients are for atoms at rest. Vzz is the tensor's principal value of largest size. A coupling is the size of eQVzz/h, for the isotope's tabulated quadrupole moment Q (Stone, IAEA, INDC(NDS)-0833, 2021). A site's number counts its element's sites in the structure's order. The gradients are calculated with harder PAW data than usual, which can change the gradients at elements other than U by about a tenth.", "Spin–orbit coupling is left out, which can move the gradients at and beside Pb and U. In our tests it moved some heavy elements' by next to nothing, and Bi's in Bi₂Se₃ by over half.", "The remaining notes are on the crystal's structure and ground state.", "Without spin–orbit coupling, the gap in r²SCAN+rVV10 of a compound of Pb, Bi or Po can be far wider than the real one, as it is in PbTe and Bi₂Te₃.", "With spin–orbit coupling a gap in r²SCAN+rVV10 is usually too narrow, so it needn't be nearer the real one than the gap without."], "caution": "Some of these results are doubtful; see the notes after them.", "values": {"sites": {"Rb": {"Vzz_1e21_V_per_m2": -3.44, "asymmetry": 0.59, "isotope": "87Rb", "quadrupole_coupling_size_MHz": 11.1, "highest_NQR_line_MHz": 5.87}, "Pb": {"Vzz_1e21_V_per_m2": -4.51, "asymmetry": 0.83}, "U": {"Vzz_1e21_V_per_m2": 6.21, "asymmetry": 0.56, "Vzz_axis": "at 53° to its shortest bond (to Se)"}, "Se1": {"Vzz_1e21_V_per_m2": -6.6, "asymmetry": 0.31}, "Se2": {"Vzz_1e21_V_per_m2": -7.45, "asymmetry": 0.36}}}, "structure": {"cell": {"a": 7.479, "b": 12.741, "c": 8.306, "beta": 108.73}, "sites": [["Rb", "4g", 0, 0.1786, 0], ["Pb", "4h", 0, 0.3317, 0.5], ["U", "2c", 0, 0, 0.5], ["Se", "4i", 0.2244, 0, 0.3034], ["Se", "8j", 0.2219, 0.1493, 0.699]], "relaxed_in": "r²SCAN+rVV10", "starting_structure": "a calculated one from the Alexandria database"}, "ground_state": {"method": "r²SCAN+rVV10", "program": "dft", "energy_above_hull_meV_per_atom": 50, "magnetic_order": "none"}, "notes_on_the_results": {"notes": ["Where the asymmetry is near 1, Vzz's sign and axis say little."]}, "run_times": {"this_property": ["r²SCAN+rVV10 single point with electric field gradients (11 atoms, 100 k-points, 800 eV cutoff): 48 s on 16 vCPUs (Intel Xeon)."]}}